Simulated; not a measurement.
{"subject": "A step of wet etching: the Si–N bond of Si(NHSiH₃)₂(OH)–NHSiH₃, attacked in water by H₂F₃⁻, with 3 further water molecules", "context": "The cluster is a free molecule that stands for one site of silicon nitride, with no lattice to hold it. The etchant is met in concentrated HF. Clusters and etchants are crossed systematically, so this needn't be a workable etch, and one step's rate isn't a film's etch rate.", "cluster_smiles": "O[Si:1](N[SiH3])(N[SiH3])[NH:2][SiH3]", "etchant_smiles": "[F-:3].F.F", "numbered_atoms": "1 is the centre, 2 leaves it, and 3 or an atom like it attacks. Protons on N, O, S and halogens are free to move, so the names are of the starting forms.", "total_charge": -1, "method": {"search": "A learned potential (OrbMol-v2), with a correction for the solvent that we fitted to DFT, searched at random for the complexes, intermediates and saddles, with protons passing directly or by way of the other molecules. It kept only paths on which the named etchant breaks the named bond, though a water may bind the centre too, and which leave the cluster's other bonds whole. So an attack by another of the molecules, on another bond or on a capping group may be faster. Most of that search ran on a quicker network that we taught to copy the potential, which then refined the lowest. All structures are closed shells, so no path by way of radicals, or of the solid's own electrons and holes, was searched.", "structures_and_vibrations": "B3LYP-D4 in PySCF, in a C-PCM continuum of water with SMD's radii (but at least 2 Å for metals), then converged the lowest candidates, followed each saddle downhill to both its ends by relaxations in short steps, and gave the vibrations, by differences of its forces. Its basis is def2-SVP on H to F, and def2-TZVP on heavier atoms without the main groups' f functions, with diffuse functions on N, chalcogens and halogens. Every structure, vibration and energy here is from DFT or beyond. ", "energies": "Final energies are single points by PySCF, in the def2-TZVPD basis with density fitting, in SMD's continuum of water at 25 °C, with SMD18's radii for Br and I and at least 2 Å for each metal. Elements past Kr have def2's scalar-relativistic core potentials, and there is no other relativity, no spin–orbit coupling and no counterpoise correction. The second continuum is C-PCM, with 1.2 times the van der Waals radii (1.32 Å for H, and at least 2.4 Å for metals) and no surface tensions. The values in a vacuum are on the same structures. There most ions with two or more negative charges don't bind their last electrons, which only the basis holds in. CCSD(T) is a composite estimate of its basis limit in a vacuum, with ωB97M-V's solvation energy added: Hartree–Fock in quadruple zeta, MP2's correlation extrapolated from triple and quadruple zeta (both by PySCF), and Psi4's DLPNO-CCSD(T) less its local MP2 in triple zeta, with its normal cut-offs, but for a tight one on pairs and looser ones on triples. The bases are jun-cc-pV(n+d)Z for H, B to F and Al to Cl, cc-pwCVnZ for the d block, and aug-cc-pwCVnZ less its highest diffuse shell for the heavier p block, with core potentials from Cu on. The d block's outer cores and the heavier p block's d shells are correlated, and other cores are frozen. On 14 small reactions of ours, the local approximation was 0.014 eV (0.6% of their mean size) from canonical CCSD(T) on average, and at most 0.04 eV (3%), and bound every complex a little too weakly.", "charges_and_bond_orders": "Charges, Wiberg's bond orders (both in intrinsic atomic orbitals) and frontier levels are ωB97M-V's in SMD. Atoms are numbered by their lines in that point's own structure, and angles are in degrees.", "free_energies": "A free energy adds to each method's energy the zero-point and thermal terms of a rigid rotor and harmonic oscillator, with Grimme's free-rotor entropy for soft modes, at 1 mol/L. Each state is the lowest arrangement that was found for it, with no symmetry number or entropy of conformers, so values are for one bond. Changes of conformer and of hydrogen bonds, the moves of protons away from an intermediate's centre or within the reactants' and products' complexes, and a metal's uptake of water are all taken to be fast.", "barriers_and_rates": "The barrier is the largest rise in free energy along the path, from the separate reactants, their complex, or any intermediate that is reached before that rise's top. B3LYP-D4, with estimated thermal terms, judges which minima off the path are so reached. But where such a minimum seemed deep enough to raise the barrier, and its way in lay within about 30 kJ/mol of that top, ωB97M-V at 25 °C settles it for all methods. Every method's barrier is along the path that is lowest by ωB97M-V, which needn't be its own lowest. Rates are Eyring's, with no tunnelling or recrossing. The continuum is that of pure water at 25 °C at every temperature, which is a rough stand-in for a hot or concentrated bath, and its own entropy is counted in the energy. Bringing molecules together costs a gas's entropy here, so a barrier from the separate reactants probably grows too fast with temperature, by roughly 15 kJ/mol in 100 K, and these rates give no reliable activation energy."}, "known_errors": "These calculations missed their check against measurements, in every method. On 31 measured rates of molecules in water, ωB97M-V's barriers are 13 kJ/mol (17%) off on average, which is over a hundredfold in rate. It orders 49 of 53 clearly different pairs of molecules' rates rightly, but its differences are about as far off as the measured ones are large. Against 19 etch rates of Si, Ge and their compounds, each taken as one site's barrier, it's 27 kJ/mol (30%) off, and orders only 16 of 21 clear pairs rightly, so it doesn't predict selectivities. Its 22 activation energies are 30 kJ/mol (51%) too low on average. No molecule tested an oxidation, fluoride's attack on Si, or any bond of Si or Ge but Si–O, and nothing tested HfO₂, ZrO₂, a low-k film or any III–V compound but AlN. For Si–N bonds, ωB97M-V's barriers are 38 kJ/mol (40%) too low on average against six etch rates of silicon nitride, and they wrongly make it faster than silica in dilute HF. In our own tests, three new searches in place of the one, with an earlier and less thorough way of following them up, moved 102 barriers by 4 kJ/mol (6%) on average, 13 of them by over 10, and by at most 26. Converging and vibrating the structures again in a triple-zeta basis on every atom moved 21 smaller cases' barriers by 1.2 kJ/mol (1.4%) on average, and by at most 4. The forces leave out the grid's response. Adding it, on a finer grid, moved 34 structures' free energies by 0.3 kJ/mol on average (0.4% of a typical barrier), and by at most 3.", "separate_reactants": {"about": "The zero of every level is the cluster alone at 1 mol/L, and the etchant together with its waters at 1 mol/L, each in the continuum.", "cluster": {"centre": "Si2", "centre's_charge": 1.81, "centre's_neighbours": [{"atoms": "Si2–N7", "group": "NH(Si), which leaves", "length_ang": 1.717, "bond_order": 0.75, "charge": -1.2, "hydrogen_bonds_accepted": 0}, {"atoms": "Si2–O1", "group": "OH", "length_ang": 1.654, "bond_order": 0.74, "charge": -0.91, "hydrogen_bonds_accepted": 0, "angle_from_the_leaving_atom": 113}, {"atoms": "Si2–N3", "group": "NH(Si)", "length_ang": 1.715, "bond_order": 0.76, "charge": -1.2, "hydrogen_bonds_accepted": 0, "angle_from_the_leaving_atom": 108}, {"atoms": "Si2–N5", "group": "NH(Si)", "length_ang": 1.712, "bond_order": 0.77, "charge": -1.2, "hydrogen_bonds_accepted": 0, "angle_from_the_leaving_atom": 109}], "highest_filled_eV": -9.811, "lowest_empty_eV": 0.802}, "etchant_with_its_waters": {"molecules": "HF₂⁻ + HF + 3 H₂O", "highest_filled_eV": -11.493}}, "mechanism": "associative: the centre takes a new group, and the bond breaks afterwards", "lowest_path_found": [{"point": "the reactants' complex", "molecules": "Si₄H₁₃N₃O + HF₂⁻ + HF + 3 H₂O", "free_energy_at_25_C_kJ_per_mol": {"ωB97M-V": 18.7, "PBE0-D3(BJ)": 15.5, "r²SCAN-D4": 9.1, "LC-ωPBE-D3(BJ)": 22.3, "ωB97M-V in C-PCM": 21.3}, "energy_without_thermal_terms_by_ωB97M-V_kJ_per_mol": -43.9, "centre": "Si2", "centre's_charge": 1.8, "centre's_neighbours": [{"atoms": "Si2–N7", "group": "NH(Si), which leaves", "length_ang": 1.717, "bond_order": 0.76, "charge": -1.2, "hydrogen_bonds_accepted": 0}, {"atoms": "Si2–O1", "group": "OH", "length_ang": 1.653, "bond_order": 0.74, "charge": -0.9, "hydrogen_bonds_accepted": 1, "angle_from_the_leaving_atom": 109}, {"atoms": "Si2–N3", "group": "NH(Si)", "length_ang": 1.713, "bond_order": 0.77, "charge": -1.21, "hydrogen_bonds_accepted": 0, "angle_from_the_leaving_atom": 109}, {"atoms": "Si2–N5", "group": "NH(Si)", "length_ang": 1.716, "bond_order": 0.76, "charge": -1.19, "hydrogen_bonds_accepted": 0, "angle_from_the_leaving_atom": 107}]}, {"point": "saddle 1", "what": "Between the two ends of its descents, Si2–F9 forms.", "unstable_mode_per_cm": "91i", "that_mode_mostly_changes": ["Si2–F9"], "free_energy_at_25_C_kJ_per_mol": {"ωB97M-V": 37.6, "PBE0-D3(BJ)": 50.5, "r²SCAN-D4": 35.8, "LC-ωPBE-D3(BJ)": 46.6, "ωB97M-V in C-PCM": 58.1}, "energy_without_thermal_terms_by_ωB97M-V_kJ_per_mol": -37.8, "centre": "Si2", "centre's_charge": 1.79, "centre's_neighbours": [{"atoms": "Si2–N7", "group": "NH₂(Si), which leaves", "length_ang": 1.848, "bond_order": 0.53, "charge": -0.95, "hydrogen_bonds_accepted": 0}, {"atoms": "Si2–O1", "group": "OH", "length_ang": 1.65, "bond_order": 0.74, "charge": -0.94, "hydrogen_bonds_accepted": 0, "angle_from_the_leaving_atom": 101}, {"atoms": "Si2–N3", "group": "NH(Si)", "length_ang": 1.701, "bond_order": 0.81, "charge": -1.18, "hydrogen_bonds_accepted": 0, "angle_from_the_leaving_atom": 111}, {"atoms": "Si2–N5", "group": "NH(Si)", "length_ang": 1.7, "bond_order": 0.81, "charge": -1.18, "hydrogen_bonds_accepted": 0, "angle_from_the_leaving_atom": 110}, {"atoms": "Si2–F9", "group": "F", "length_ang": 2.434, "bond_order": 0.12, "charge": -0.68, "hydrogen_bonds_accepted": 2, "angle_from_the_leaving_atom": 74}]}, {"point": "intermediate 1", "what": "an adduct", "molecules": "Si₄H₁₄N₃OF + 2 F⁻ + H₃O⁺ + 2 H₂O", "energy_without_thermal_terms_by_ωB97M-V_kJ_per_mol": -72.6, "note": "It's the same molecule as intermediate 2, but for its conformer and any protons away from the centre, with a like group named as the one that leaves. So no saddle need be crossed between them.", "centre": "Si2", "centre's_charge": 1.78, "centre's_neighbours": [{"atoms": "Si2–N7", "group": "NH₂(Si), which leaves", "length_ang": 1.981, "bond_order": 0.44, "charge": -0.95, "hydrogen_bonds_accepted": 0}, {"atoms": "Si2–O1", "group": "OH", "length_ang": 1.698, "bond_order": 0.66, "charge": -0.87, "hydrogen_bonds_accepted": 1, "angle_from_the_leaving_atom": 87}, {"atoms": "Si2–N3", "group": "NH(Si)", "length_ang": 1.737, "bond_order": 0.75, "charge": -1.18, "hydrogen_bonds_accepted": 0, "angle_from_the_leaving_atom": 91}, {"atoms": "Si2–N5", "group": "NH(Si)", "length_ang": 1.729, "bond_order": 0.76, "charge": -1.19, "hydrogen_bonds_accepted": 0, "angle_from_the_leaving_atom": 91}, {"atoms": "Si2–F10", "group": "F", "length_ang": 1.743, "bond_order": 0.45, "charge": -0.62, "hydrogen_bonds_accepted": 0, "angle_from_the_leaving_atom": 178}]}, {"point": "saddle 2", "what": "Between the two ends of its descents, Si2–N7 breaks.", "unstable_mode_per_cm": "134i", "that_mode_mostly_changes": ["Si2–N7"], "free_energy_at_25_C_kJ_per_mol": {"ωB97M-V": 0.3, "PBE0-D3(BJ)": 16.8, "r²SCAN-D4": 1.1, "LC-ωPBE-D3(BJ)": 14.5, "ωB97M-V in C-PCM": 14.5}, "energy_without_thermal_terms_by_ωB97M-V_kJ_per_mol": -74.4, "note": "By ωB97M-V, with the thermal terms, it lies under a neighbouring minimum, and so is no barrier from that side.", "centre": "Si2", "centre's_charge": 1.83, "centre's_neighbours": [{"atoms": "Si2–N7", "group": "NH₂(Si), which leaves", "length_ang": 2.436, "bond_order": 0.2, "charge": -0.97, "hydrogen_bonds_accepted": 0}, {"atoms": "Si2–O1", "group": "OH", "length_ang": 1.637, "bond_order": 0.78, "charge": -0.92, "hydrogen_bonds_accepted": 0, "angle_from_the_leaving_atom": 85}, {"atoms": "Si2–N3", "group": "NH(Si)", "length_ang": 1.727, "bond_order": 0.73, "charge": -1.2, "hydrogen_bonds_accepted": 0, "angle_from_the_leaving_atom": 84}, {"atoms": "Si2–N5", "group": "NH(Si)", "length_ang": 1.723, "bond_order": 0.77, "charge": -1.17, "hydrogen_bonds_accepted": 1, "angle_from_the_leaving_atom": 83}, {"atoms": "Si2–F10", "group": "F", "length_ang": 1.679, "bond_order": 0.52, "charge": -0.62, "hydrogen_bonds_accepted": 0, "angle_from_the_leaving_atom": 176}]}, {"point": "the products' complex", "molecules": "Si₃H₉N₂OF₂⁻ + SiH₆N⁺ + F⁻ + 3 H₂O", "free_energy_at_25_C_kJ_per_mol": {"ωB97M-V": -48.1, "PBE0-D3(BJ)": -33.2, "r²SCAN-D4": -54.1, "LC-ωPBE-D3(BJ)": -32.6, "ωB97M-V in C-PCM": -32.8}, "energy_without_thermal_terms_by_ωB97M-V_kJ_per_mol": -133.7, "centre": "Si2", "centre's_charge": 1.85, "centre's_neighbours": [{"atoms": "Si2–N7", "group": "NH₃(Si), which leaves", "length_ang": 4.911, "bond_order": 0, "charge": -0.82, "hydrogen_bonds_accepted": 0}, {"atoms": "Si2–O1", "group": "OH", "length_ang": 1.687, "bond_order": 0.67, "charge": -0.9, "hydrogen_bonds_accepted": 1}, {"atoms": "Si2–N3", "group": "NH(Si)", "length_ang": 1.741, "bond_order": 0.73, "charge": -1.19, "hydrogen_bonds_accepted": 0}, {"atoms": "Si2–N5", "group": "NH(Si)", "length_ang": 1.74, "bond_order": 0.74, "charge": -1.19, "hydrogen_bonds_accepted": 0}, {"atoms": "Si2–F10", "group": "F", "length_ang": 1.774, "bond_order": 0.42, "charge": -0.62, "hydrogen_bonds_accepted": 1}, {"atoms": "Si2–F11", "group": "F", "length_ang": 1.735, "bond_order": 0.46, "charge": -0.65, "hydrogen_bonds_accepted": 0}]}], "barrier": {"at_25_C_kJ_per_mol": {"ωB97M-V": 37.6, "PBE0-D3(BJ)": 50.5, "r²SCAN-D4": 35.8, "LC-ωPBE-D3(BJ)": 46.6, "ωB97M-V in C-PCM": 58.1}, "range_over_the_methods_kJ_per_mol": 22.3, "that_range_as_percent_of_ωB97M-V's_barrier": 59, "by_ωB97M-V_it_runs": "from the separate reactants to saddle 1", "its_parts_by_ωB97M-V_kJ_per_mol": {"energy_in_a_vacuum": -50.7, "the_continuum": 12.9, "zero_point_energy": 18.0, "thermal_enthalpy": 0.4, "minus_T_times_entropy": 57.1}, "the_same_rise_by_the_structures'_B3LYP-D4_kJ_per_mol": 52.8}, "rates": [{"celsius": 25, "barrier_by_ωB97M-V_kJ_per_mol": 37.6, "log10_of_the_rate_per_second_with_1_mol_per_L_of_etchant": {"ωB97M-V": 6.2, "PBE0-D3(BJ)": 4.0, "r²SCAN-D4": 6.5, "LC-ωPBE-D3(BJ)": 4.6}, "log10_of_the_dilute_rate_constant_from_the_separate_reactants_by_ωB97M-V_L_per_mol_s": 6.2}, {"celsius": 80, "barrier_by_ωB97M-V_kJ_per_mol": 48.6, "log10_of_the_rate_per_second_with_1_mol_per_L_of_etchant": {"ωB97M-V": 5.7, "PBE0-D3(BJ)": 3.8, "r²SCAN-D4": 6.0, "LC-ωPBE-D3(BJ)": 4.4, "ωB97M-V in C-PCM": 2.7}}], "another_path": {"mechanism": "associative: the centre takes a new group, and the bond breaks afterwards", "points": ["the reactants' complex", {"point": "saddle 3", "what": "Between the two ends of its descents, Si2–F10 forms and H29 moves from F9 to F11.", "unstable_mode_per_cm": "80i", "that_mode_mostly_changes": ["Si2–F10"], "free_energy_at_25_C_kJ_per_mol": {"ωB97M-V": 39.7, "PBE0-D3(BJ)": 50.5, "r²SCAN-D4": 38.1, "LC-ωPBE-D3(BJ)": 45.3, "ωB97M-V in C-PCM": 57.8}, "energy_without_thermal_terms_by_ωB97M-V_kJ_per_mol": -25.1, "centre": "Si2", "centre's_charge": 1.79, "centre's_neighbours": [{"atoms": "Si2–N7", "group": "NH(Si), which leaves", "length_ang": 1.701, "bond_order": 0.82, "charge": -1.17, "hydrogen_bonds_accepted": 0}, {"atoms": "Si2–O1", "group": "OH", "length_ang": 1.645, "bond_order": 0.75, "charge": -0.93, "hydrogen_bonds_accepted": 0, "angle_from_the_leaving_atom": 108}, {"atoms": "Si2–N3", "group": "NH(Si)", "length_ang": 1.701, "bond_order": 0.81, "charge": -1.18, "hydrogen_bonds_accepted": 0, "angle_from_the_leaving_atom": 125}, {"atoms": "Si2–N5", "group": "NH₂(Si)", "length_ang": 1.845, "bond_order": 0.53, "charge": -0.96, "hydrogen_bonds_accepted": 0, "angle_from_the_leaving_atom": 109}, {"atoms": "Si2–F10", "group": "F", "length_ang": 2.47, "bond_order": 0.11, "charge": -0.68, "hydrogen_bonds_accepted": 2, "angle_from_the_leaving_atom": 77}], "other_changing_bonds": [{"atoms": "F9–H29", "length_ang": 1.126, "bond_order": 0.42}, {"atoms": "F11–H29", "length_ang": 1.157, "bond_order": 0.39}]}, {"point": "intermediate 2", "what": "an adduct", "molecules": "Si₄H₁₄N₃OF + HF₂⁻ + 3 H₂O", "free_energy_at_25_C_kJ_per_mol": {"ωB97M-V": -1.5, "PBE0-D3(BJ)": 10.1, "r²SCAN-D4": -6.6, "LC-ωPBE-D3(BJ)": 10.5, "ωB97M-V in C-PCM": 9.5}, "energy_without_thermal_terms_by_ωB97M-V_kJ_per_mol": -91.5, "note": "It's the same molecule as intermediate 1, but for its conformer and any protons away from the centre, with a like group named as the one that leaves. So no saddle need be crossed between them.", "centre": "Si2", "centre's_charge": 1.79, "centre's_neighbours": [{"atoms": "Si2–N7", "group": "NH(Si), which leaves", "length_ang": 1.731, "bond_order": 0.76, "charge": -1.17, "hydrogen_bonds_accepted": 0}, {"atoms": "Si2–O1", "group": "OH", "length_ang": 1.672, "bond_order": 0.7, "charge": -0.89, "hydrogen_bonds_accepted": 1, "angle_from_the_leaving_atom": 119}, {"atoms": "Si2–N3", "group": "NH₂(Si)", "length_ang": 2.029, "bond_order": 0.4, "charge": -0.94, "hydrogen_bonds_accepted": 0, "angle_from_the_leaving_atom": 91}, {"atoms": "Si2–N5", "group": "NH(Si)", "length_ang": 1.751, "bond_order": 0.72, "charge": -1.17, "hydrogen_bonds_accepted": 1, "angle_from_the_leaving_atom": 122}, {"atoms": "Si2–F10", "group": "F", "length_ang": 1.729, "bond_order": 0.46, "charge": -0.62, "hydrogen_bonds_accepted": 0, "angle_from_the_leaving_atom": 91}]}, "intermediate 1", "saddle 2", "the products' complex"], "barrier_at_25_C_kJ_per_mol": {"ωB97M-V": 39.7, "PBE0-D3(BJ)": 50.5, "r²SCAN-D4": 38.1, "LC-ωPBE-D3(BJ)": 45.3, "ωB97M-V in C-PCM": 57.8}}, "ways_into_side_wells": [{"from": "intermediate 1", "to": "an adduct", "point": "saddle 4", "what": "Between the two ends of its descents, H16 moves from O12 to N3.", "unstable_mode_per_cm": "1016i", "that_mode_mostly_changes": ["N3–H16", "O12–H16"], "free_energy_at_25_C_kJ_per_mol": {"ωB97M-V": 28.7, "PBE0-D3(BJ)": 32.2, "r²SCAN-D4": 11.3, "LC-ωPBE-D3(BJ)": 34.4, "ωB97M-V in C-PCM": 46.1}, "energy_without_thermal_terms_by_ωB97M-V_kJ_per_mol": -59.1, "centre": "Si2", "centre's_charge": 1.8, "centre's_neighbours": [{"atoms": "Si2–N7", "group": "NH₂(Si), which leaves", "length_ang": 2.057, "bond_order": 0.4, "charge": -0.94, "hydrogen_bonds_accepted": 0}, {"atoms": "Si2–O1", "group": "OH", "length_ang": 1.655, "bond_order": 0.76, "charge": -0.93, "hydrogen_bonds_accepted": 0, "angle_from_the_leaving_atom": 89}, {"atoms": "Si2–N3", "group": "NH(Si)", "length_ang": 1.801, "bond_order": 0.62, "charge": -1.08, "hydrogen_bonds_accepted": 1, "angle_from_the_leaving_atom": 88}, {"atoms": "Si2–N5", "group": "NH(Si)", "length_ang": 1.722, "bond_order": 0.79, "charge": -1.17, "hydrogen_bonds_accepted": 0, "angle_from_the_leaving_atom": 90}, {"atoms": "Si2–F9", "group": "F", "length_ang": 1.715, "bond_order": 0.47, "charge": -0.62, "hydrogen_bonds_accepted": 0, "angle_from_the_leaving_atom": 180}], "other_changing_bonds": [{"atoms": "N3–H16", "length_ang": 1.311, "bond_order": 0.41}, {"atoms": "O12–H16", "length_ang": 1.215, "bond_order": 0.43}]}], "net_reaction": {"about": "That bond's reaction with the neutral reagent, between separate molecules in the continuum with no explicit water, each at 1 mol/L but for water, which is pure. Against eight measured equilibria, ωB97M-V's net reactions are 28 kJ/mol (109%) too favourable for the four in which HF replaces a borate's OH, and 6 (47%) off on average for the rest. Against the NBS tables (Wagman et al., J. Phys. Chem. Ref. Data 11, Suppl. 2, 1982), ωB97M-V in SMD hydrates a lone HF 14 kJ/mol (43%) too weakly, and a water 4 kJ/mol (16%) too strongly, which by itself makes the side with HF too high.", "smiles": "F + O[Si](N[SiH3])(N[SiH3])N[SiH3] >> N[SiH3] + O[Si](F)(N[SiH3])N[SiH3]", "free_energy_at_25_C_kJ_per_mol": {"ωB97M-V": -74.9, "PBE0-D3(BJ)": -68.6, "r²SCAN-D4": -79.8, "LC-ωPBE-D3(BJ)": -66.6, "CCSD(T)": -74.7, "ωB97M-V in C-PCM": -76.6}, "energy_without_thermal_terms_by_ωB97M-V_kJ_per_mol": -65.8}, "other_saddles_or_held_points": {"about": "These are the structures' own B3LYP-D4 energies, with no thermal terms, above the reactants' complex. None is on the paths above.", "list": [{"between": ["the products' complex", "an adduct"], "is_a_saddle": true, "energy_kJ_per_mol": 5.2, "changing_bonds_ang": ["Si–N 2.67"]}, {"between": ["intermediate 1", "an adduct"], "is_a_saddle": true, "energy_kJ_per_mol": 27.7, "changing_bonds_ang": ["N–H 1.40", "F–H 1.20", "F–H 1.09", "O–H 1.15"]}, {"between": ["the reactants' complex", "an adduct"], "is_a_saddle": true, "energy_kJ_per_mol": 49.0, "changing_bonds_ang": ["Si–F 2.26", "F–H 1.28", "O–H 1.10"]}]}, "starts_in_the_search": 9261, "series": ["Si(OH)–NHSiH₃, with NHSiH₃ or OSiH₃ on the centre, in which what changes is the number of OSiH₃ groups on the centre", "Si(OH)–NHSiH₃, with OH or NHSiH₃ on the centre, in which what changes is the number of NHSiH₃ groups on the centre", "Si(NHSiH₃)₂(OH)–NHSiH₃ with each etchant"], "structures_ang": {"the separate cluster": ["O -1.642 1.956 1.097", "Si -0.668 0.777 0.466", "N 0.678 0.468 1.483", "Si 1.317 -1.089 1.892", "N -0.124 1.355 -1.051", "Si 1.510 1.366 -1.620", "N -1.495 -0.709 0.227", "Si -1.572 -1.609 -1.249", "H -2.091 1.777 1.937", "H 1.152 1.270 1.901", "H 2.598 -0.873 2.610", "H 1.571 -1.911 0.683", "H 0.411 -1.870 2.775", "H -0.816 1.770 -1.677", "H 2.138 0.027 -1.495", "H 1.485 1.760 -3.050", "H 2.373 2.328 -0.883", "H -2.014 -1.101 1.014", "H -2.256 -2.893 -0.956", "H -2.333 -0.905 -2.315", "H -0.219 -1.894 -1.790"], "the reactants' complex": ["O 0.424 0.055 1.263", "Si -0.074 1.119 0.101", "N -1.413 0.468 -0.746", "Si -2.843 1.309 -1.220", "N -0.492 2.640 0.778", "Si 0.028 4.188 0.208", "N 1.210 1.393 -1.006", "Si 1.128 1.195 -2.721", "F -1.294 -2.509 -0.828", "F 0.893 -2.923 -1.339", "F 2.724 -3.190 2.265", "O 2.329 -1.694 0.468", "O 0.243 -3.780 3.191", "O -1.258 -1.910 1.818", "H -0.231 -0.652 1.551", "H -1.416 -0.547 -0.899", "H -2.515 2.593 -1.887", "H -3.749 1.628 -0.082", "H -3.592 0.447 -2.170", "H -1.099 2.645 1.599", "H 1.484 4.419 0.407", "H -0.716 5.221 0.971", "H -0.249 4.367 -1.240", "H 2.126 1.642 -0.629", "H 0.031 2.000 -3.317", "H 0.914 -0.216 -3.137", "H 2.421 1.657 -3.286", "H -0.200 -2.720 -1.096", "H 2.549 -2.518 1.451", "H 1.698 -0.995 0.786", "H 1.827 -2.174 -0.246", "H 0.038 -4.691 2.931", "H 1.163 -3.628 2.878", "H -0.752 -2.614 2.293", "H -1.339 -2.225 0.890"], "saddle 1": ["O 2.081 0.429 -0.979", "Si 0.931 -0.355 -0.093", "N 1.111 0.240 1.490", "Si 2.297 1.363 2.063", "N 1.175 -1.986 -0.508", "Si 0.475 -3.451 0.098", "N -0.618 0.283 -0.875", "Si -0.968 -0.245 -2.577", "F -0.898 -1.484 1.048", "F -1.378 2.894 1.729", "F -0.731 2.977 -0.497", "O 1.671 3.030 -1.598", "O -2.215 0.331 2.548", "O -3.251 -2.043 -0.020", "H 1.965 1.384 -1.221", "H 0.482 -0.147 2.190", "H 3.687 0.863 1.895", "H 2.214 2.672 1.369", "H 2.040 1.570 3.509", "H 1.952 -2.124 -1.156", "H -0.901 -3.737 -0.367", "H 1.329 -4.518 -0.506", "H 0.573 -3.635 1.565", "H -1.383 -0.040 -0.264", "H -1.302 -1.679 -2.533", "H 0.244 0.024 -3.372", "H -2.111 0.569 -3.036", "H -1.078 2.944 0.733", "H -0.642 1.333 -0.802", "H 1.544 3.153 -2.550", "H 0.768 3.125 -1.203", "H -1.730 -0.340 2.014", "H -1.886 1.194 2.231", "H -2.361 -1.897 0.389", "H -3.089 -2.699 -0.714"], "intermediate 1": ["O -1.096 -1.246 0.823", "Si 0.488 -0.702 0.540", "N 1.290 0.147 1.826", "Si 2.416 -0.534 2.945", "N 1.194 -1.009 -1.008", "Si 2.207 -2.338 -1.427", "N -0.314 0.987 -0.113", "Si 0.745 2.390 -0.467", "F -1.997 0.574 -2.374", "F 1.147 -2.201 1.140", "F -4.393 0.898 0.663", "O 0.326 0.610 -3.543", "O -3.232 -0.670 -0.650", "O -2.258 1.973 1.820", "H -1.128 -2.137 1.201", "H 1.046 1.115 2.020", "H 3.585 -1.161 2.278", "H 1.831 -1.544 3.866", "H 2.918 0.589 3.784", "H 0.975 -0.392 -1.793", "H 3.453 -2.412 -0.620", "H 2.604 -2.145 -2.849", "H 1.544 -3.667 -1.333", "H -0.894 0.783 -0.953", "H 0.990 3.081 0.817", "H 2.012 1.925 -1.060", "H 0.030 3.287 -1.401", "H -1.010 1.294 0.601", "H -3.819 0.098 -0.019", "H 0.393 -0.136 -4.156", "H -0.596 0.559 -3.172", "H -2.770 -0.159 -1.424", "H -2.467 -0.964 -0.076", "H -3.091 1.589 1.447", "H -2.130 1.518 2.666"], "saddle 2": ["O -0.380 2.148 -0.133", "Si -0.861 0.946 0.870", "N -0.005 0.892 2.369", "Si 1.317 1.885 2.863", "N -1.696 -0.449 0.299", "Si -3.332 -0.866 0.707", "N 1.080 -0.244 0.002", "Si 1.623 -1.506 1.103", "F 0.544 -1.237 -2.952", "F -2.268 1.708 1.377", "F 2.225 0.270 -3.398", "O -1.801 0.106 -2.678", "O 1.801 2.369 -1.731", "O -0.478 -2.944 -1.132", "H 0.430 2.109 -0.694", "H -0.559 0.515 3.140", "H 1.949 1.294 4.069", "H 2.310 1.958 1.764", "H 0.930 3.284 3.201", "H -1.158 -1.246 -0.050", "H -4.321 0.033 0.061", "H -3.555 -2.246 0.205", "H -3.594 -0.854 2.169", "H 0.856 -0.577 -0.941", "H 0.477 -2.131 1.796", "H 2.364 -2.566 0.370", "H 2.544 -0.893 2.086", "H 1.797 0.474 -0.121", "H -0.957 -0.364 -2.857", "H 1.458 -0.440 -3.200", "H -1.881 0.040 -1.706", "H 2.616 2.513 -1.227", "H 2.002 1.618 -2.334", "H -1.363 -3.198 -1.431", "H -0.113 -2.400 -1.865"], "the products' complex": ["O 0.897 -1.000 -1.269", "Si 1.366 -1.084 0.349", "N 0.174 -0.716 1.563", "Si -0.961 -1.800 2.258", "N 3.010 -1.515 0.720", "Si 4.348 -0.456 0.931", "N -2.832 0.860 -1.300", "Si -3.391 1.085 0.410", "F -1.033 2.631 -1.837", "F 1.875 0.615 0.321", "F 0.872 -2.746 0.383", "O 0.310 2.880 0.443", "O 0.995 1.306 -2.764", "O -1.672 -1.664 -1.684", "H 1.002 -0.129 -1.721", "H 0.100 0.257 1.851", "H -1.783 -1.027 3.230", "H -0.345 -2.931 3.001", "H -1.910 -2.396 1.274", "H 3.197 -2.507 0.843", "H 4.188 0.511 2.051", "H 5.533 -1.301 1.250", "H 4.692 0.338 -0.280", "H -2.404 -0.091 -1.456", "H -4.091 2.383 0.451", "H -4.292 -0.041 0.723", "H -2.179 1.078 1.244", "H -2.085 1.597 -1.564", "H 0.870 2.079 0.425", "H -3.599 0.950 -1.977", "H -0.214 2.824 -0.393", "H 0.225 1.850 -2.436", "H 1.778 1.845 -2.577", "H -1.935 -2.216 -0.931", "H -0.707 -1.470 -1.532"], "saddle 3": ["O 0.519 0.552 2.042", "Si 0.466 0.196 0.437", "N 1.699 -0.971 0.334", "Si 2.761 -1.495 1.597", "N -1.195 -0.595 0.287", "Si -1.682 -1.812 1.538", "N 0.451 1.667 -0.419", "Si 0.096 2.061 -2.070", "F -2.335 3.423 1.580", "F 0.254 -0.528 -1.916", "F -0.743 2.615 3.002", "O -3.179 1.363 0.136", "O -0.145 -3.155 -1.843", "O 2.525 -0.918 -3.181", "H 0.026 1.333 2.405", "H 1.867 -1.371 -0.586", "H 3.663 -2.513 1.005", "H 3.592 -0.392 2.146", "H 2.032 -2.110 2.735", "H -1.217 -1.004 -0.659", "H -2.818 -2.565 0.968", "H -0.526 -2.689 1.794", "H -2.085 -1.053 2.735", "H 0.594 2.481 0.179", "H 0.032 3.553 -2.066", "H -1.228 1.597 -2.547", "H 1.147 1.710 -3.054", "H -2.884 2.163 0.639", "H -1.548 3.033 2.284", "H -3.211 1.644 -0.791", "H -1.926 0.169 0.251", "H 0.349 -3.425 -1.055", "H 0.032 -2.186 -1.918", "H 2.953 -0.054 -3.265", "H 1.666 -0.725 -2.725"], "intermediate 2": ["O -0.975 0.567 -0.163", "Si -0.075 -0.839 -0.273", "N 1.352 0.303 -1.155", "Si 1.028 1.021 -2.772", "N 1.041 -1.218 1.022", "Si 0.862 -2.601 2.061", "N -0.199 -1.814 -1.698", "Si -1.355 -3.069 -1.979", "F -2.455 3.494 1.749", "F -1.299 -1.777 0.508", "F -2.173 1.243 2.140", "O -0.754 3.300 -0.446", "O 0.463 1.031 2.826", "O 1.670 2.571 0.783", "H -1.540 0.654 0.638", "H 1.549 1.063 -0.474", "H 1.357 -0.016 -3.771", "H 1.906 2.200 -2.942", "H -0.390 1.411 -2.854", "H 2.011 -0.924 0.911", "H 0.581 -3.863 1.330", "H -0.201 -2.409 3.077", "H 2.156 -2.765 2.775", "H 0.518 -1.744 -2.417", "H -1.131 -3.554 -3.367", "H -2.756 -2.584 -1.881", "H -1.220 -4.237 -1.070", "H 2.224 -0.240 -1.208", "H -2.342 2.448 1.944", "H -0.850 2.319 -0.471", "H -1.348 3.557 0.288", "H -0.502 1.148 2.677", "H 0.678 0.234 2.292", "H 1.287 2.099 1.557", "H 0.885 2.989 0.362"], "saddle 4": ["O -1.077 -0.937 1.807", "Si -1.269 -0.167 0.354", "N -0.333 1.365 0.209", "Si -1.165 2.930 0.309", "N -2.169 -0.754 -0.992", "Si -3.854 -0.476 -1.296", "N 0.394 -1.156 -0.343", "Si 0.284 -2.910 -0.695", "F -2.653 0.665 0.930", "F 3.439 1.329 0.182", "F 1.477 -1.231 2.296", "O 1.583 1.281 1.849", "O 3.817 -1.233 0.923", "O 1.809 1.006 -1.814", "H -0.151 -1.178 2.068", "H 0.624 1.347 1.106", "H -0.149 3.948 -0.056", "H -2.295 3.021 -0.641", "H -1.614 3.168 1.695", "H -1.691 -1.243 -1.745", "H -4.195 0.953 -1.508", "H -4.178 -1.212 -2.547", "H -4.726 -0.999 -0.215", "H 0.796 -0.648 -1.146", "H -0.394 -3.057 -2.001", "H -0.492 -3.551 0.384", "H 1.652 -3.469 -0.759", "H 0.277 1.352 -0.628", "H 1.089 -1.052 0.414", "H 1.590 0.319 2.154", "H 2.381 1.353 1.206", "H 3.752 -0.302 0.602", "H 3.009 -1.335 1.474", "H 2.491 1.170 -1.101", "H 1.941 1.702 -2.474"]}, "run_times": ["search by a learned potential (OrbMol-v2) plus a model of solvation (35 atoms): 749 s on 32 vCPUs (Intel Xeon).", "convergence of saddles, with the descents to their ends, by B3LYP-D4 in C-PCM water, in PySCF, 7 runs (35 atoms): 707 to 2,446 s each on 16 vCPUs (AMD EPYC, Intel Xeon).", "relaxation of the lowest candidates by B3LYP-D4 in C-PCM water, in PySCF, 5 runs (35 atoms): 610 to 676 s each on 16 vCPUs (AMD EPYC, Intel Xeon).", "vibrations by B3LYP-D4 in C-PCM water, in PySCF, 8 runs (35 atoms): 1,121 to 2,291 s each on 32 vCPUs (AMD EPYC, Intel Xeon).", "def2-TZVPD single points in PySCF, in four functionals in SMD water, and in ωB97M-V also in C-PCM and a vacuum, 12 runs (35 atoms): 1,041 to 1,339 s each on 8 vCPUs (AMD EPYC, Intel Xeon).", "search by a learned potential (OrbMol-v2) plus a model of solvation, 4 runs (14 to 21 atoms): 163 to 416 s each on 16 vCPUs (AMD EPYC).", "relaxation of the lowest candidates by B3LYP-D4 in C-PCM water, in PySCF (21 atoms): 268 s on 8 vCPUs (AMD EPYC).", "vibrations by B3LYP-D4 in C-PCM water, in PySCF, 2 runs (16 to 21 atoms): 175 to 590 s each on 16 vCPUs (AMD EPYC).", "relaxation of the lowest candidates by B3LYP-D4 in C-PCM water, in PySCF, 8 runs (2 to 16 atoms): 12 to 262 s each on 4 vCPUs (AMD EPYC, Intel Xeon).", "vibrations by B3LYP-D4 in C-PCM water, in PySCF, 4 runs (2 to 14 atoms): 7 to 282 s each on 4 vCPUs (AMD EPYC).", "def2-TZVPD single points in PySCF, in four functionals in SMD water, and in ωB97M-V also in C-PCM and a vacuum, 6 runs (2 to 21 atoms): 11 to 274 s each on 4 vCPUs (AMD EPYC).", "search by a learned potential (OrbMol-v2) plus a model of solvation, 2 runs (2 to 7 atoms): 11 to 22 s each on 4 vCPUs (AMD EPYC)."]}